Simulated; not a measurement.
{"formula": "MgZnSe2", "space_group": "P-4m2", "property": "core-level shift in X-ray photoemission", "of": {"line": "Se 3d", "reference": "2H-NbSe₂, in space group 194"}, "method": {"name": "r²SCAN without spin–orbit coupling, with a core electron taken out of one atom in a supercell of 32 atoms, and the valence electrons relaxed (ΔSCF). Our own script subtracts the reference crystal's result", "program": "VASP 6.6.1, with our DFT code and pydefect 0.10.1 for a charged supercell's images", "known_error": "In our tests on 31 lines of mostly covalent crystals with a gap and no oxygen or halogen, it missed the measured shifts by 0.3 eV on average, usually too high, and by about 0.9 in diamond, AlN and ZnS, while in ionic oxides most shifts were about 1 eV too high."}, "notes": ["The hole leaves the supercell charged. The screening part includes a correction of +0.43 eV for its periodic images, with the electrons' permittivity of 5.1 to 5.3 that our DFT code gives in r²SCAN.", "Counted from the valence band's top, as the known error's measurements of such crystals are too, a shift tells as much of that top as of the atom's charge. Counted from the Fermi level, as most spectra are, the line would lie higher by up to that top's real distance from the conduction band. The top is r²SCAN's, whose error differs between kinds of state, so a small shift between two crystals with unlike tops may be the functional's.", "A positive shift is a higher binding energy than the reference's. The initial-state part is from the level's depth in the ground state, and the screening part is positive where the hole is screened less well than in the reference. Satellites, vibrations and surfaces are left out.", "The level's depth is from the crystal's own cell, and the screening part from two runs of the supercell with the same settings, with the hole and without. There the hole's atom is a species of its own, and the others may have softer PAW files.", "The reference was calculated at its measured structure.", "The remaining notes are on the crystal's structure and ground state.", "The gap in r²SCAN+rVV10 is typically 20 to 30% too narrow, by our tests."], "caution": "The crystal's structure or ground state is in some doubt; see the notes after the results.", "structure": {"cell": {"a": 4.08, "c": 5.817}, "sites": [["Mg", "1a", 0, 0, 0], ["Zn", "1c", 0.5, 0.5, 0.5], ["Se", "2g", 0, 0.5, 0.2629]], "relaxed_in": "r²SCAN+rVV10", "starting_structure": "an ordered model of a disordered alloy, made by putting other elements into a structure from the Materials Project or the Crystallography Open Database and relaxing it with the learned potential PET-OMat"}, "values": {"binding_energy_from_the_valence_band_top_eV": 52.98, "binding_energy_shift_eV": -0.12, "initial_state_part_eV": -1.16, "screening_part_eV": 1.05, "counted_from": "the valence band's top", "reference_counted_from": "the Fermi level"}, "ground_state": {"method": "r²SCAN+rVV10", "program": "our DFT code", "energy_above_hull_meV_per_atom": 30, "magnetic_order": "none"}, "notes_on_the_results": {"notes": ["The remaining notes are on the crystal's structure and ground state.", "Another structure of this formula, one from Alexandria in space group Pna2_1, lies 6 meV per atom below the crystal."]}, "run_times": {"this_property": ["Our DFT code, r²SCAN DFPT permittivity and Born charges with their ground state (4 atoms, 245 k-points, 245-point k-mesh for the density and further k-points of its own for the field's response): 21 s on 4 vCPUs (AMD EPYC).", "pydefect, image-charge correction: 2 s on 4 vCPUs (AMD EPYC).", "Its runs, timed or not, include those on its reference."]}}